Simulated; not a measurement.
{"formula": "MoO3", "space_group": "P6/mmm", "property": "infrared spectrum", "method": {"name": "r²SCAN, from the harmonic vibrations at Γ and the Born charges", "program": "dft", "known_error": "In our tests of r²SCAN on 200 measured infrared and Raman lines of 41 crystals, half of the frequencies were within 1.6% and nine in ten within 7%, soft ones worst, but no intensity was compared with a measurement."}, "notes": ["Only a few kinds of bond are examined in naming a mode's motion, so it may also stretch others.", "The lines are at their harmonic, transverse frequencies, and a negative one is imaginary. Stability away from Γ wasn't calculated. Intensities are areas, averaged over directions and for a mole of the formula as it's written. A relative one has the largest as 100, and is null where symmetry forbids the line. Brackets give the direction of the field that is absorbed. Only the main shares of the kinetic energy are given."], "caution": "Some of these results are doubtful; see the notes after them.", "values": {"infrared_active_lines": 7, "strongest_line_cm-1": null}, "structure": {"cell": {"a": 7.375, "c": 3.79}, "sites": [["Mo", "3f", 0.5, 0, 0], ["O", "3g", 0.5, 0, 0.5], ["O", "6l", 0.2149, 0.4298, 0]], "relaxed_in": "r²SCAN", "starting_structure": "a calculated one from the Alexandria database"}, "ground_state": {"method": "r²SCAN", "program": "dft", "energy_above_hull_meV_per_atom": 111, "magnetic_order": "none"}, "notes_on_the_results": {"notes": ["In r²SCAN the gap is only 0.23 eV, under the 0.3 eV that we ask of an infrared spectrum. So the spectrum's numbers are only as calculated, and the instability is unsure too. None but the number of lines counts as a value.", "By symmetry, the optical modes are A1g + E1g + 2E2g, seen in Raman spectra alone; 2A2u + 5E1u, seen in infrared spectra alone; and A2g + B1g + 3B1u + 3B2u + 3E2u, seen in neither.", "The mode at 403i cm⁻¹ would give the strongest line if its frequency were real.", "The Born charges, as means over directions and each element's atoms, are 13.91 for Mo and −4.64 for O. A line's dipole needn't follow from the mean Born charges, since their principal values run from 9.44 to 17.06 for Mo and from −11.26 to −1.36 for O.", "An imaginary frequency means that in r²SCAN the crystal would distort along that vibration. Moving the atoms along the vibration at 472i cm⁻¹ would lower the space group to P6mm.", "The remaining notes are on the crystal's structure and ground state.", "The crystal lies 111 meV per atom above another structure of this formula, one from the Materials Project in space group P2_1/c.", "Another structure of this formula, a measured one (COD 9014987) in space group Pnma, lies 83 meV per atom below the crystal.", "In r²SCAN, a gap as narrow as this crystal's is often half the real one, or less."]}, "run_times": {"this_property": ["r²SCAN DFPT Γ-point phonons, permittivity and Born charges with their ground state (12 atoms, 200 k-points, 1,024-point k-mesh for the density and further k-points of its own for the field's response): 74 s on 16 vCPUs (AMD EPYC)."]}}